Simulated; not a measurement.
{"formula": "YTaCo4B4", "space_group": "P4/mmm", "property": "optical response and colour of a metal", "method": {"name": "r²SCAN", "program": "dft", "known_error": "In our tests on 21 metals, its reflectance near 633 nm missed the measured one by 4 percentage points in the median, but by 19 to 28 in copper, TiN and AuAl₂, and in an earlier test by 38 in VN."}, "notes": ["The spectrum is that of independent particles, without local fields or spin–orbit coupling. The free electrons' damping isn't calculated, but taken as 0.1 eV. The transitions between bands are smeared by 0.1 eV, and their lifetimes, which would smooth peaks and dips, are left out.", "A reflectance is a flat surface's at normal incidence, and the colour is that of its mirror reflection in daylight. They and ε are means over polarisations. The film is free-standing and has that mean ε, and the sunlight is AM1.5G. The sphere is far smaller than the wavelength, and a value for a range is a mean over photon energy.", "The lowest plasmon is taken as the first energy at which ε₁ rises through zero with an ε₂ under 2, or under 5 if that zero is sharp. The strongest peak of energy loss can lie far higher. Over 8 eV ε₁ often grazes zero, so the plasmon can be many eV wide, and another zero could have counted. Its energy hasn't been tested against measurement.", "The remaining notes are on the crystal's structure and ground state.", "r²SCAN puts the magnetic metals Cr, Fe and Co too low in energy beside many of their compounds, so one that has been made can seem unstable, most of all where that element is among its competing phases."], "values": {"unscreened_plasma_energy_of_free_electrons_eV": 3.97, "least_unscreened_plasma_energy_over_polarisations_eV": 3.8, "polarisation_of_plasmon_and_onset": "along c", "lowest_plasmon_eV": 19.98, "interband_onset_eV": null, "reflectance_percent": {"450 nm": 48, "550 nm": 51, "633 nm": 55, "650 nm": 55}, "permittivity_at_633_nm": {"ε1": 2.6, "ε2": 21}, "interband_ε2": {"0.5 eV": 45, "0.75 eV": 34, "1 eV": 30, "1.25 eV": 25, "1.5 eV": 20, "2 eV": 20, "3 eV": 13, "5 eV": 8.5}, "colour_CIELAB": {"L*": 77, "a*": 2, "b*": 3, "C*": 4}, "sunlight_absorbed_by_an_opaque_piece_percent": 44, "daylight_through_a_10_nm_film_percent": 25, "width_of_hyperbolic_range_eV": 0.0, "absorption_of_a_small_sphere_in_water_um2_per_um3": {"400 to 700 nm": 16, "700 to 1350 nm": 5.2}, "mean_interband_ε2_from_800_to_2500_nm": 29}, "structure": {"cell": {"a": 3.449, "c": 8.882}, "sites": [["Y", "1a", 0, 0, 0], ["Ta", "1d", 0.5, 0.5, 0.5], ["Co", "4i", 0, 0.5, 0.2695], ["B", "2g", 0, 0, 0.3951], ["B", "2h", 0.5, 0.5, 0.161]], "relaxed_in": "r²SCAN", "starting_structure": "a calculated one, made by putting other elements into a structure from the Materials Project or the Crystallography Open Database and relaxing it with the learned potential PET-OMat"}, "ground_state": {"method": "r²SCAN", "program": "dft", "energy_above_hull_meV_per_atom": 40, "magnetic_order": "none"}, "notes_on_the_results": {"notes": ["The free electrons' plasma energy is 3.97 eV (3.8 across c and 4.3 along c). The plasmon is given for light polarised along c, where the crystal conducts best. That polarisation's ε₁ first rises through zero at 2.42 eV, but with an ε₂ of 10 that is too damped to count as a plasmon. The lowest zero that is sharp, or has little loss, is the plasmon at 19.98 eV.", "Up to 8 eV, the mean ε₂ of the transitions between bands has a local peak of 9.1 at 6.9 eV. For light polarised along c, the ε₂ of the transitions between bands is already over 1 at 0.3 eV, the lowest energy that is looked at, so no onset is given. A clear window, in which it stays under 1 just above the plasmon, is looked for only where the plasmon lies under 5 eV.", "At 633 nm, by axis, ε is 6.9 + 25i across c and −5.9 + 12i along c. Depending on the polarisation, it reflects 54% across c and 58% along c, a contrast of 4 points.", "The absorption of a small sphere of it in water has no strong, clear peak between 0.5 and 5 eV, but rises to 52 μm² per μm³ by 5 eV. The sphere's plasmon needs ε₁ near −3.5 and a small ε₂.", "From 0.81 eV to 2.41 eV, ε₁ is negative for one polarisation and positive for another, and that is the widest of several such stretches. But to count as hyperbolic it has to be larger in size than ε₂ in both, and no such range is 0.05 eV wide. Within that stretch it comes nearest at 1.80 eV, where ε is 9.5 + 22i across c and −7.8 + 14i along c."]}, "run_times": {"this_property": ["r²SCAN single point with independent-particle optics (10 atoms, 588 k-points, 147-point k-mesh for the optics, 120 bands, k·p interpolation between the k-points): 58 s on 4 vCPUs (AMD EPYC)."]}}